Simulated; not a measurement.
{"formula": "NaMg3AlMo5O20", "space_group": "P-1", "property": "refractive index and optical absorption", "method": {"name": "r²SCAN by independent particles, moved to HSE06's gap, without excitons, local fields, phonons or spin–orbit coupling", "program": "dft", "known_error": "In our tests on 54 crystals with direct gaps over 1.2 eV, it missed the refractive index measured below the gap by 3% on average, while Abbe numbers were about a quarter too high, and absorption near the edge was often only half the measured."}, "notes": ["The onsets share the error of HSE06's gap. In our tests on 35 oxides of early transition metals to which it gave over 4 eV, HSE06's gap was always wider than the measured one, mostly an edge of absorption, by 1.0 eV on average.", "The remaining notes are on the crystal's structure and ground state.", "In a wide-gap oxide of Ti, V, Nb, Ta, Mo or W, the gap in r²SCAN is typically 0 to 15% below the measured edge of absorption, by our tests."], "values": {"refractive_index_at_long_wavelengths": 1.92, "electronic_permittivity": 3.7, "refractive_index_at_589_nm": 1.97, "refractive_index_at_589_nm_by_polarisation": {"at 34° from b": 1.95, "at 34° from c": 1.96, "at 29° from a": 1.98}, "birefringence_at_long_wavelengths": 0.029, "birefringence_at_589_nm": 0.032, "abbe_number": 30, "onset_of_direct_absorption_at_1_per_μm_eV": 5.33, "onset_above_band_gap_eV": 0.15, "onset_of_direct_absorption_at_10_per_μm_eV": 5.56, "direct_absorption_at_589_nm_per_μm": 0, "efficiency_of_an_ideal_solar_cell_0.5_μm_thick_by_direct_absorption_percent": 0.0}, "structure": {"cell": {"a": 6.846, "b": 6.929, "c": 17.607, "alpha": 87.94, "beta": 87.7, "gamma": 78.66}, "sites": [["Na", "2i", 0.1086, 0.3363, 0.3107], ["Mg", "2i", 0.168, 0.0853, 0.1138], ["Mg", "2i", 0.1837, 0.8277, 0.4932], ["Mg", "2i", 0.2231, 0.5722, 0.8746], ["Al", "2i", 0.2523, 0.3008, 0.7358], ["Mo", "2i", 0.2139, 0.8257, 0.2824], ["Mo", "2i", 0.2484, 0.5466, 0.0876], ["Mo", "2i", 0.2722, 0.3063, 0.5308], ["Mo", "2i", 0.2714, 0.0611, 0.9032], ["Mo", "2i", 0.3179, 0.7799, 0.6928], ["O", "2i", 0.037, 0.6682, 0.2675], ["O", "2i", 0.085, 0.388, 0.1229], ["O", "2i", 0.1251, 0.1334, 0.5049], ["O", "2i", 0.1462, 0.8712, 0.879], ["O", "2i", 0.1559, 0.0562, 0.2338], ["O", "2i", 0.1616, 0.7941, 0.1134], ["O", "2i", 0.1764, 0.7998, 0.6117], ["O", "2i", 0.1949, 0.8767, 0.3781], ["O", "2i", 0.1996, 0.5311, 0.4814], ["O", "2i", 0.1969, 0.1215, 0.9959], ["O", "2i", 0.2266, 0.589, 0.7517], ["O", "2i", 0.2346, 0.2853, 0.8428], ["O", "2i", 0.2525, 0.3432, 0.6309], ["O", "2i", 0.26, 0.5354, 0.9887], ["O", "2i", 0.2859, 0.0197, 0.7324], ["O", "2i", 0.4355, 0.2969, 0.333], ["O", "2i", 0.4666, 0.7184, 0.2619], ["O", "2i", 0.4752, 0.0355, 0.1028], ["O", "2i", 0.4777, 0.457, 0.1284], ["O", "2i", 0.4819, 0.7905, 0.494]], "relaxed_in": "r²SCAN", "starting_structure": "a calculated one from the Materials Project"}, "ground_state": {"method": "r²SCAN", "program": "dft", "energy_above_hull_meV_per_atom": 0, "magnetic_order": "none"}, "notes_on_the_results": {"notes": ["Every transition is moved up by 1.09 eV, which makes the least direct gap 5.19 eV, as in HSE06. That is also its band gap, to within 0.02 eV.", "The transition across r²SCAN's least direct gap, at Γ, is forbidden or nearly so: its Kane energy 2|p|²/m is under 0.01 eV. The first transition at that point whose mean Kane energy is 1 eV or more lies 0.69 eV higher.", "Some polarisation reaches 1 per μm at 5.22 eV, and at 5.45 eV all of them do, a spread of 0.22 eV. The first polarisation lies at 45° from a and the last at 9° from b, 84° apart. In between, the strongest absorption falls back to 0.82 per μm, at 5.30 eV.", "Up to 12 eV, the mean ε₂, smoothed by 0.1 eV, has peaks of 6.4 at 6.3 eV and 4.8 at 9.3 eV."]}, "run_times": {"this_property": ["HSE06 single point with band energies (60 atoms, 9 k-points, bands at 9 k-points): 51 s on 32 vCPUs (AMD EPYC).", "r²SCAN single point with independent-particle optics (60 atoms, 24 k-points, 12-point k-mesh for the optics, 458 bands, k·p interpolation between the k-points): 2.3 min on 16 vCPUs (Intel Xeon).", "r²SCAN single point with independent-particle optics (60 atoms, 24 k-points, 1 k-point for the optics, 152 empty bands): 32 s on 16 vCPUs (AMD EPYC).", "Together these used 73 vCPU-minutes."]}}